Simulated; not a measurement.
{"formula": "AsP3", "space_group": "Pm", "property": "refractive index and optical absorption", "method": {"name": "r²SCAN+rVV10 by independent particles, moved to HSE06's gap, without excitons, local fields, phonons or spin–orbit coupling", "program": "dft", "known_error": "In our tests on 54 crystals with direct gaps over 1.2 eV, it missed the refractive index measured below the gap by 3% on average, while Abbe numbers were about a quarter too high, and absorption near the edge was often only half the measured."}, "notes": ["Local fields would lower the index and the absorption most for light polarised perpendicular to its layers. In our tests on four layered semiconductors, that index less the one within the layers was 0.2 to 0.6 too high, so a large birefringence may be half the real one, and a small one many times too small or of the wrong sign.", "Coordinates of k are in the reciprocal axes of the conventional cell."], "caution": "Some of these results are doubtful; see the notes after them.", "values": {"refractive_index_at_long_wavelengths": 3.51, "electronic_permittivity": 12.3, "refractive_index_at_589_nm": 3.68, "refractive_index_at_589_nm_by_polarisation": {"at 11° from c": 3.28, "at 23° from a": 3.89, "along b": 3.91}, "birefringence_at_long_wavelengths": 0.662, "birefringence_at_589_nm": 0.632, "abbe_number": null, "onset_of_direct_absorption_at_1_per_μm_eV": 0.79, "onset_above_band_gap_eV": 0.23, "onset_of_direct_absorption_at_10_per_μm_eV": 1.96, "direct_absorption_at_589_nm_per_μm": 11, "efficiency_of_an_ideal_solar_cell_0.5_μm_thick_by_direct_absorption_percent": 14.4}, "structure": {"cell": {"a": 4.569, "b": 3.377, "c": 5.617, "beta": 102.8}, "sites": [["As", "1a", 0, 0, 0], ["P", "1a", 0.286, 0, 0.4107], ["P", "1b", 0.6062, 0.5, 0.4066], ["P", "1b", 0.6556, 0.5, 0.0192]], "relaxed_in": "r²SCAN+rVV10", "starting_structure": "a calculated one from the Alexandria database"}, "ground_state": {"method": "r²SCAN+rVV10", "program": "dft", "energy_above_hull_meV_per_atom": 38, "magnetic_order": "none"}, "notes_on_the_results": {"notes": ["Every transition is moved up by 0.38 eV, which makes the least direct gap 0.78 eV, as in HSE06. The band gap in HSE06 is 0.56 eV, and without phonons nothing is absorbed between the two.", "The transition across r²SCAN+rVV10's least direct gap, at the zone-boundary point k = (0, 0, 0.5), is allowed: its Kane energy 2|p|²/m is 1.81 eV, as a mean over polarisations.", "Some polarisation reaches 1 per μm at 0.78 eV, and at 2.18 eV all of them do, a spread of 1.40 eV. The first polarisation lies at 20° from a and the last along b, 90° apart.", "Up to 8 eV, the mean ε₂, smoothed by 0.1 eV, has peaks of 2.4 at 1.0 eV, 18 at 4.3 eV and 19 at 5.1 eV.", "Light of 589 nm lies above the direct gap, so the index there is the real part of a complex one, which we haven't tested and which can change fast with the wavelength. The mean index rises by 0.0976 from 656 to 486 nm, for an Abbe number of 27.4, which doesn't count, since the crystal absorbs at or near those wavelengths.", "Sunlight (AM1.5G) offers 64.5 mA/cm² above the band gap of 0.56 eV, of which a film 500 nm thick on a mirror, with no reflection at its front, absorbs 54.4 by direct transitions. With only the radiative loss of a perfect absorber with that gap, a film's efficiency would be 14.4%.", "The onsets share the error of HSE06's gap. In our tests on 27 semiconductors to which it gave under 1 eV, HSE06 missed the measured gap by 0.2 eV on average.", "The remaining notes are on the crystal's structure and ground state.", "In r²SCAN+rVV10, a gap as narrow as this crystal's is often half the real one, or less."]}, "run_times": {"this_property": ["HSE06 single point with band energies, 2 runs (4 atoms, 160 k-points): 12 s (bands at 5 k-points) and 14 s (bands at 4 k-points) on 16 vCPUs (AMD EPYC).", "r²SCAN+rVV10 single point with independent-particle optics (4 atoms, 360 k-points, 180-point k-mesh for the optics, 32 bands, k·p interpolation between the k-points): 19 s on 4 vCPUs (AMD EPYC).", "r²SCAN+rVV10 single point with independent-particle optics (4 atoms, 360 k-points, 1 k-point for the optics, 6 empty bands): 17 s on 4 vCPUs (AMD EPYC).", "Together these used 9.3 vCPU-minutes."]}}